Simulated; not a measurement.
{"reaction": "Si(NMe2)3(NEtMe) → SiH(NMe2)3 + MeN=CHMe", "what": "β-Hydride elimination from NEtMe in tris(dimethylamino)(ethylmethylamino)silane, in the gas", "ligands": {"NMe2": "dimethylamido", "NEtMe": "ethylmethylamido"}, "about": "Each species is calculated as one uncharged molecule in vacuum, in its lowest form found, whatever its form in a real solid, liquid or vapour. Molecules are chosen to fill series, and some have never been made.", "series": ["β-Hydride elimination from NEtMe in M(NMe2)3(NEtMe), in the gas", "β-Hydride elimination from X in Si(NMe2)3X, in the gas", "β-Hydride elimination from NEtMe in Si(NEtMe)Z3, in the gas"], "method": {"program": "The DFT code, in Gaussian basis sets, with all electrons and scalar relativity (X2C).", "structures": "Shapes, conformers and spins were searched with the learned potential OrbMol-v2. The lowest few of each spin were then relaxed in PBE0-D3(BJ), which also gave the harmonic vibrations. That used x2c-TZVPPall on C and H, and the energies' basis on other atoms.", "energies": "Single points on those structures, each with a search for lower electronic states, in x2c-TZVPPall (quadruple zeta from K on) with added diffuse functions, and with no counterpoise correction. Open shells are unrestricted, and so is a singlet where that lowers it. Each species has the spin that is lowest in ωB97M-V, which is the main method. ωB97M(2) is a double hybrid.", "CCSD(T)": "On restricted Hartree–Fock orbitals, in x2c-TZVPPall, plus MP2's change on going to x2c-QZVPPall with added diffuse functions. Hf to Hg instead have cc-pwCVTZ-PP and cc-pwCVQZ-PP, with core potentials. The valence is correlated, with any shells just under it, and the rest is frozen. It isn't extrapolated to a complete basis.", "thermal_terms": "An ideal gas at 1 bar, of rigid rotors with PBE0-D3(BJ)'s unscaled harmonic vibrations. The entropy of modes under about 100 cm⁻¹ is damped by Grimme's formula. Only one conformer counts, so entropies and free energies of floppy molecules are rough. All the methods share these terms, and the spin–orbit shift.", "charges_and_bond_orders": "Intrinsic charges and spin populations come from the DFT code's own form of intrinsic atomic orbitals, and bond orders are Wiberg–Mayer indices in similar orbitals.", "spin_orbit_coupling": "Only degenerate radicals' first-order lowering is counted, from their PBE0 orbitals, or for a free atom from the DFT code's built-in PBE atom."}, "check_against_measurements": "This kind of step is unchecked, as the check had no such case. On 16 measured enthalpies of reductive elimination (of H2, CH4, SiH4 or a halogen, mostly from groups 13 and 14), ωB97M-V is off by a mean of 11 kJ/mol (3.7%), and passes the marks that were set beforehand.", "check_of_the_search": "Of 139 random reactions that were searched again, with 2.5 times the effort and other random starts, 0 of 263 species and 2 of 32 saddles came out over 4 kJ/mol lower. The largest fall in a barrier was 41 kJ/mol (13%). The reaction enthalpies moved by a mean of 0.1 kJ/mol (0.04%). That leaves out 1 whose repeat hadn't ended.", "products_less_reactants": {"enthalpy_at_298_K_kJ_per_mol": {"ωB97M-V": 150.0, "PBE0-D3(BJ)": 151.5, "r²SCAN-D4": 143.9, "ωB97M(2)": 146.3, "CCSD(T)": 145.4}, "agreement": "The 5 values agree on its sign. They span 8 kJ/mol, or 5% of ωB97M-V's.", "its_parts_kJ_per_mol": {"ωB97M-V electronic energy": 166.3, "spin–orbit shift": 0.0, "PBE0-D3(BJ) zero-point energy": -18.1, "heating to 298 K": 1.7}, "PBE0-D3(BJ)_entropy_at_298_K_J_per_mol_K": 191, "ωB97M-V_Gibbs_energy_at_1_bar_kJ_per_mol": {"298 K": 93, "500 K": 53, "700 K": 14}, "D3(BJ)_dispersion's_part_of_PBE0's_value_kJ_per_mol": 30.1}, "barrier": {"path": "One step, in the reactant's spin, in which a hydrogen moves from the ligand's β carbon to the centre, through a four-membered ring. No other mechanism was searched, and one may be faster.", "search": "It's the lowest found in 40 tries with the learned potential OrbMol-v2, refined in PBE0-D3(BJ). Only the potential's own saddle, which lies close by, was followed downhill to both sides.", "check_against_measurements": "This reaction counts as unchecked, as the check had too few cases like it. A check on 9 measured activation energies (of β-hydride elimination from alkyls of B, Al and Ga, and of the decay of SiH4, Si2H6 and GeH4) missed its marks, as only 5 gave a saddle in PBE0. With ωB97M-V added for such saddles, 9 of the same cases give one, and ωB97M-V is off by a mean of 10 kJ/mol (6.3%), and most on Si2H6, whose saddle lies under its products. Its changes between like molecules are 83% off, and too few are clear for a verdict.", "from_the_separate_reactants_to_the_saddle_without_tunnelling": {"enthalpy_at_298_K_kJ_per_mol": {"ωB97M-V": 312.1, "PBE0-D3(BJ)": 301.7, "r²SCAN-D4": 288.8, "ωB97M(2)": 311.5, "CCSD(T)": 312.0}, "agreement": "The 5 values agree on its sign. They span 23 kJ/mol, or 7% of ωB97M-V's.", "its_parts_kJ_per_mol": {"ωB97M-V electronic energy": 328.0, "spin–orbit shift": 0.0, "PBE0-D3(BJ) zero-point energy": -13.8, "heating to 298 K": -2.0}, "PBE0-D3(BJ)_entropy_at_298_K_J_per_mol_K": -14, "ωB97M-V_Gibbs_energy_at_1_bar_kJ_per_mol": {"298 K": 316, "500 K": 318, "700 K": 320}, "D3(BJ)_dispersion's_part_of_PBE0's_value_kJ_per_mol": -0.6}, "saddle_in_PBE0-D3(BJ)": {"imaginary_wavenumber_cm⁻¹": 543, "breaking": [{"bond": "C–H", "length_Å": 1.925, "order": 0.17}, {"bond": "Si–N", "length_Å": 1.916, "order": 0.48}], "forming": [{"bond": "Si–H", "length_Å": 1.677, "order": 0.48}], "moving_hydrogen's_intrinsic_charge_e": -0.29, "centre's_intrinsic_charge_e": 1.32, "atoms_Å": "Si 0.000 0.000 0.000; C 1.967 -1.817 0.914; N 0.683 -1.581 0.296; C 0.123 -2.830 -0.155; H 2.681 -2.257 0.204; H 2.395 -0.896 1.295; H 1.873 -2.521 1.752; H -0.857 -2.667 -0.604; H 0.014 -3.540 0.678; H 0.766 -3.314 -0.903; C -0.007 2.242 -1.725; N -0.152 0.824 -1.529; C -0.693 0.180 -2.697; H 0.678 2.462 -2.556; H 0.386 2.714 -0.828; H -0.969 2.715 -1.976; H -0.740 -0.899 -2.555; H -0.065 0.387 -3.573; H -1.710 0.528 -2.934; C 2.471 1.322 -0.072; N 1.274 1.039 0.672; C 1.443 1.345 2.063; H 2.352 1.038 -1.117; H 3.348 0.782 0.322; H 2.723 2.393 -0.039; H 2.282 0.794 2.522; H 0.547 1.095 2.631; H 1.659 2.414 2.216; C -3.624 -0.201 1.165; C -2.150 -0.337 1.190; N -1.297 0.649 1.252; C -1.737 2.024 1.216; H -4.072 -1.085 0.714; H -3.950 0.690 0.631; H -3.992 -0.134 2.195; H -1.363 -0.846 -0.490; H -1.753 -1.325 1.395; H -2.460 2.232 2.008; H -2.188 2.289 0.252; H -0.868 2.663 1.362"}}, "rates": {"method": "Transition-state theory for this one path, with no tunnelling or recrossing. It's capped where the step or its reverse would outrun the collisions of hard spheres 5 Å across. It's the forward rate alone, in the high-pressure limit, so a small molecule at a reactor's pressure can be far slower, and a surface far faster. The rates aren't checked against measurements, and an error of 10 kJ/mol changes one 8-fold at 300 °C. The methods share their entropies, whose error can be tenfold too, and isn't in the spread.", "200 °C": {"log10_of_the_rate_per_s": {"ωB97M-V": -22.1, "PBE0-D3(BJ)": -21.0, "r²SCAN-D4": -19.5, "ωB97M(2)": -22.1, "CCSD(T)": -22.1}, "spread_across_methods_in_powers_of_ten": 2.6, "in_ωB97M-V": {"set_by": "the saddle", "ΔH_kJ_per_mol": 312, "log10_of_the_prefactor_of_exp(−ΔH/RT)_per_s": 12.3}}, "300 °C": {"log10_of_the_rate_per_s": {"ωB97M-V": -16.0, "PBE0-D3(BJ)": -15.0, "r²SCAN-D4": -13.9, "ωB97M(2)": -15.9, "CCSD(T)": -16.0}, "spread_across_methods_in_powers_of_ten": 2.1, "in_ωB97M-V": {"set_by": "the saddle", "ΔH_kJ_per_mol": 311, "log10_of_the_prefactor_of_exp(−ΔH/RT)_per_s": 12.4}}, "400 °C": {"log10_of_the_rate_per_s": {"ωB97M-V": -11.7, "PBE0-D3(BJ)": -10.9, "r²SCAN-D4": -9.9, "ωB97M(2)": -11.6, "CCSD(T)": -11.7}, "spread_across_methods_in_powers_of_ten": 1.8, "in_ωB97M-V": {"set_by": "the saddle", "ΔH_kJ_per_mol": 311, "log10_of_the_prefactor_of_exp(−ΔH/RT)_per_s": 12.5}}}, "species": [{"species": "Si(NMe2)3(NEtMe)", "name": "tris(dimethylamino)(ethylmethylamino)silane", "formula": "C9H26N4Si", "spin": "singlet", "starts_relaxed": {"by the learned potential": 40, "by DFT, until clearly higher": 2}, "in_PBE0-D3(BJ)": {"bonds_to_the_centre": [{"ligand": "NMe2", "count": 3, "distances_Å": {"Si–N": 1.72}, "bond_order": 0.81, "relaxed_force_constant_N_per_m": 414, "ligand's_intrinsic_charge_e": -0.37}, {"ligand": "NEtMe", "count": 1, "distances_Å": {"Si–N": 1.72}, "bond_order": 0.81, "relaxed_force_constant_N_per_m": 414, "ligand's_intrinsic_charge_e": -0.37}], "angles_degrees": {"N–Si–N": [104, 105, 112]}, "centre's_charge_e": {"intrinsic": 1.48, "Bader": 3.15}, "dipole_moment_D": 0.08, "highest_filled_level_eV": -5.83, "orbital_gap_eV": 5.58, "zero_point_energy_kJ_per_mol": 947.3, "entropy_at_298_K_J_per_mol_K": 595, "strongest_harmonic_infrared_bands_[cm⁻¹,km/mol]": [[1023, 382], [1331, 205], [2972, 578], [3002, 177], [3007, 209]], "atoms_Å": "Si 0.000 0.000 0.000; C 1.294 -2.296 0.857; N 0.336 -1.687 -0.027; C -0.489 -2.647 -0.713; H 1.930 -3.007 0.315; H 1.943 -1.539 1.297; H 0.814 -2.850 1.678; H -1.206 -2.139 -1.359; H -1.054 -3.284 -0.016; H 0.118 -3.315 -1.339; C -1.343 1.452 -1.942; N -0.444 0.376 -1.620; C 0.235 -0.154 -2.773; H -0.818 2.325 -2.358; H -1.886 1.778 -1.055; H -2.085 1.134 -2.686; H 0.920 -0.949 -2.479; H 0.814 0.616 -3.303; H -0.480 -0.571 -3.496; C 2.362 1.395 -0.391; N 1.356 0.921 0.521; C 1.731 1.070 1.903; H 2.007 1.333 -1.419; H 3.297 0.818 -0.320; H 2.612 2.444 -0.188; H 2.663 0.535 2.140; H 0.947 0.683 2.554; H 1.894 2.126 2.158; C -3.534 -0.507 0.659; C -2.260 -0.586 1.488; N -1.247 0.380 1.123; C -1.507 1.719 1.589; H -4.263 -1.248 0.995; H -3.317 -0.693 -0.395; H -4.003 0.476 0.736; H -1.832 -1.587 1.396; H -2.506 -0.453 2.550; H -1.589 1.745 2.684; H -2.437 2.142 1.186; H -0.693 2.382 1.297"}}, {"species": "SiH(NMe2)3", "name": "tris(dimethylamino)silane (3DMAS)", "formula": "C6H19N3Si", "spin": "singlet", "starts_relaxed": {"by the learned potential": 32, "by DFT, until clearly higher": 3}, "in_PBE0-D3(BJ)": {"bonds_to_the_centre": [{"ligand": "H", "count": 1, "distances_Å": {"Si–H": 1.49}, "bond_order": 0.85, "relaxed_force_constant_N_per_m": 272, "ligand's_intrinsic_charge_e": -0.19}, {"ligand": "NMe2", "count": 3, "distances_Å": {"Si–N": 1.72}, "bond_order": 0.83, "relaxed_force_constant_N_per_m": 409, "ligand's_intrinsic_charge_e": -0.37}], "angles_degrees": {"H–Si–N": [104, 118], "N–Si–N": [106, 120]}, "centre's_charge_e": {"intrinsic": 1.27, "Bader": 3.05}, "dipole_moment_D": 0.65, "highest_filled_level_eV": -5.84, "orbital_gap_eV": 5.58, "zero_point_energy_kJ_per_mol": 676.4, "entropy_at_298_K_J_per_mol_K": 493, "strongest_harmonic_infrared_bands_[cm⁻¹,km/mol]": [[1024, 388], [1248, 169], [1331, 208], [2979, 543], [3016, 316]], "atoms_Å": "Si 0.000 0.000 0.000; H -1.024 0.821 -0.705; C -0.105 -2.627 0.868; N -0.744 -1.541 0.170; C -1.816 -1.969 -0.690; H -0.821 -3.164 1.503; H 0.692 -2.250 1.511; H 0.335 -3.361 0.178; H -1.476 -2.673 -1.464; H -2.604 -2.472 -0.115; H -2.267 -1.111 -1.192; C 1.424 1.523 1.830; N 0.462 0.478 1.583; C -0.320 0.158 2.751; H 0.942 2.440 2.196; H 2.155 1.215 2.589; H 1.965 1.768 0.916; H -1.063 -0.602 2.516; H -0.846 1.041 3.141; H 0.318 -0.223 3.560; C 1.340 0.556 -2.359; N 1.406 0.160 -0.977; C 2.662 -0.445 -0.613; H 2.116 1.296 -2.594; H 1.482 -0.294 -3.043; H 0.372 1.007 -2.580; H 2.868 -1.353 -1.198; H 3.498 0.248 -0.779; H 2.662 -0.717 0.443"}}, {"species": "MeN=CHMe", "name": "N-methylethanimine", "formula": "C3H7N", "smiles": "CC=NC", "spin": "singlet"}], "run_times": ["search over shapes, conformers and spins, with the learned potential OrbMol-v2, 3 runs (11 to 40 atoms): 27 to 256 s each on 4 vCPUs (AMD EPYC).", "PBE0-D3(BJ) relaxations and vibrations, in the DFT code, 2 runs (29 to 40 atoms): 75 to 387 s each on 16 vCPUs (AMD EPYC).", "single points in four functionals, with PBE0's charges and bond orders, in the DFT code, 3 runs (29 to 40 atoms): 69 to 290 s each on 16 vCPUs (AMD EPYC).", "PBE0-D3(BJ) relaxations and vibrations, in the DFT code (11 atoms): 15 s on 4 vCPUs (AMD EPYC).", "single points in four functionals, with PBE0's charges and bond orders, in the DFT code (11 atoms): 34 s on 4 vCPUs (AMD EPYC).", "CCSD(T) in a triple-zeta basis, and MP2 in a quadruple-zeta one, in the DFT code, 3 runs (29 to 40 atoms): 32 to 94 s each on one H200.", "CCSD(T) in a triple-zeta basis, and MP2 in a quadruple-zeta one, in the DFT code (11 atoms): 12 s on 8 vCPUs (AMD EPYC).", "search for the saddle point, with the learned potential OrbMol-v2 (40 atoms): 1,825 s on 4 vCPUs (AMD EPYC).", "PBE0-D3(BJ) saddle search and vibrations, in the DFT code (40 atoms): 265 s on 16 vCPUs (AMD EPYC)."]}